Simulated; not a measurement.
{"formula": "AlGeO3", "space_group": "P-31m", "property": "point defect", "of": {"defect": "Al vacancy"}, "method": {"name": "HSE06 supercell at one k-point, with the atoms held where r²SCAN left them after a search in PBEsol, and corrected for its size", "program": "VASP 6.6.1, with our DFT code for the band gap and the permittivities, and pydefect 0.10.1 for the correction", "known_error": "This sort of defect wasn't checked systematically, but donors' levels deeper than 0.1 eV were 0.3 eV from measured ones on average, and anion vacancies' 0.5 eV; it binds localised holes less deeply than our study in r²SCAN, by up to 2 eV in the widest gaps."}, "notes": ["Charges from +3 to −3 were calculated, in a supercell of 80 atoms whose images lie 9.6 Å apart. There, at one mean-value k-point, away from Γ, VASP relaxed 26 defect structures with PBEsol, and then, with r²SCAN, the best at each charge that the defect held. A relaxation stops, often at its first step in the second functional, once it is predicted to gain under 4 meV more in the first or 8 meV in the second, and that gain is counted. One that runs out of steps may have up to 50 meV left. The size correction (after Kumagai and Oba) uses a static permittivity of 6.8 to 9.9 by axis.", "Each charge's spin was chosen at a k-point that splits degenerate levels, and in PBEsol unless another came close there, so a higher one may be the true one.", "The remaining notes are on the crystal's structure and ground state.", "The gap in r²SCAN is typically 20 to 30% too narrow, by our tests."], "caution": "Some of these results are doubtful; see the notes after them.", "values": {"host_band_gap_eV": 5.04, "stable_charges": null, "transition_levels": [{"charges": "0/-2", "above_valence_band_eV": null, "below_conduction_band_eV": null}, {"charges": "-2/-3", "above_valence_band_eV": 2.15, "below_conduction_band_eV": 2.88}]}, "structure": {"cell": {"a": 4.822, "c": 5.785}, "sites": [["Al", "2c", "1/3", "2/3", 0], ["Ge", "2e", 0, 0, 0.2916], ["O", "6k", 0.3446, 0, 0.1798]], "relaxed_in": "r²SCAN", "starting_structure": "a calculated one from the Open Quantum Materials Database"}, "ground_state": {"method": "r²SCAN", "program": "our DFT code", "energy_above_hull_meV_per_atom": 19, "magnetic_order": "none"}, "notes_on_the_results": {"notes": ["VASP then ran HSE06 on three of the defect's structures and on the perfect cell, with the atoms held. Those are the states that were stable in r²SCAN or might become so, and the hybrid hasn't tested any other charge. The valence-band top is the perfect cell's highest level, moved by r²SCAN's step from its k-point to the true top, and the gap of 5.0 eV is HSE06's by our DFT code.", "As the Fermi level rises through the gap, the defect's charge seems to go from 0 to −2, then −3. (0/−2) isn't settled: at a charge of −1, a further hole may well be held like the one before it, but this method can't show by how much. Whatever that state's energy, the charges 0 and −2 cross 1.24 eV above the valence-band top and 3.79 eV below the conduction-band bottom. The charge of 0 may not be stable at all, since the state at a charge of −1 may lie lower. (−2/−3) lies 2.15 eV above the valence-band top and 2.88 eV below the conduction-band bottom. No positive state was found to be stable in the gap.", "Counting from the valence-band top, the study from r²SCAN's energies, in the same gap, has (0/−2) unsettled at 1.09 eV; (−2/−3) at 2.96 eV. That study's energy at a charge of −2 isn't plain r²SCAN's, whose self-interaction tends to spread a carrier. The trapped hole's energy is taken from its orbital, as calculated in the same structure without that carrier. Not all of that study's levels are settled.", "At a charge of 0, with three unpaired electrons and 87% of the atoms' spin on six O, its 6 nearest O (at first 1.89 Å away) move about 0.05 Å outwards. At a charge of −2, with one unpaired electron and 73% of the atoms' spin on one O, its 6 nearest O (at first 1.89 Å away) move about 0.15 Å outwards. At a charge of −3, its 6 nearest O (at first 1.89 Å away) move about 0.2 Å outwards.", "With self-interaction taken out, the study in r²SCAN traps a hole 2.96 eV from the valence-band top, at a charge of −2. Methods can differ by half an eV or more on such a carrier, even on one structure.", "The study in r²SCAN has these doubts, which the hybrid hasn't tested. Two or more of the vacancy's holes can bond the anions around it in many ways, and the search began from few of those. In our tests on cations' vacancies a wider one lowered some states by over 1 eV, and changed the stable charges of 25 of 38, mostly by adding a positive one low in the gap. So at the charges that hold that many holes the energy may be too high, and a stable charge or a level may be missing or wrong.", "HSE06 often makes so wide a gap too narrow, by a few tenths of an eV or, in the widest, by over 2 eV, so levels may lie further from one edge or both than is given, and one just inside the true gap may be missed."]}, "run_times": {"this_property": ["Our DFT code, r²SCAN single point (10 atoms, 81 k-points): 8 s on 4 vCPUs (AMD EPYC 7R43).", "Our DFT code, HSE06 single point with band energies (10 atoms, 4×4×4 k-mesh, bands at 1 k-point): 8 s on 16 vCPUs (AMD EPYC).", "Our DFT code, r²SCAN single point with band energies (10 atoms, 180 k-points, bands at 4 k-points): 6 s on 4 vCPUs (Intel Xeon 6975P-C).", "Our DFT code, r²SCAN DFPT Γ-point phonons, permittivity and Born charges with their ground state (10 atoms, 81 k-points, further k-points of its own for the field's response): 22 s on 4 vCPUs (AMD EPYC 9R45).", "pydefect, finite-size charge corrections, 46 runs: 2 to 6 s each on 4 vCPUs (AMD EPYC), summing to 2.3 min.", "Its runs, timed or not, include those on the perfect crystal, and the semilocal search for the defect's structures."]}}